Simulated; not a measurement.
{"title": "The residual resistivity of Cu (fcc) with Ar on sites of Cu, 5.8 for each 100 of all its sites", "composition, at.%": {"Cu": 94.2, "Ar": 5.8}, "the perfect crystal": "Cu (fcc), Fm-3m (225)", "series": ["The residual resistivity of Cu (fcc) with Ar on sites of Cu", "The residual resistivity of Cu (fcc) with defects, about 6 for each 100 of all the crystal's sites", "The residual resistivity of metals with Ar on sites of the host, about 6 for each 100 of all the crystal's sites"], "method": "The Kubo–Greenwood formula, summed by our own script on the levels and velocities of plane-wave PAW DFT in VASP 6.6.1, in r²SCAN, PBEsol and LDA, all on structures that PBEsol relaxed at 400 eV on 2×2×2 k-points. Each method has one self-consistent run on each cell, on 8 other inequivalent k-points, at 400 eV, with a Gaussian smearing of 0.1 eV and the PBE PAW datasets Ar and Cu. The runs have no spin, and no moments were tried. A periodic cell conducts perfectly by itself, so each one's conductivity, as a mean over directions, was summed with an added scattering rate η of 0.1 to 0.5 eV (a Lorentzian's half width), and fitted to 1/(ρ + aη) + cη. The result is the cells' mean ρ, and the extrapolation is our own. The atoms are at rest, so it leaves out phonons, as well as grain boundaries, surfaces, spin–orbit coupling and localisation beyond the cell.", "structures found by": "Three supercells of different shapes each had 208 Cu sites. In each, 12 random Cu atoms were replaced by Ar. Each cell was shaken and relaxed on the learned potential PET-MAD, and PBEsol then relaxed its atoms and its cell. The disorder is frozen in, and wasn't annealed. We didn't calculate whether the crystal would hold so much, or would hold it in this form, so a real film may instead have other defects, clusters or a second phase.", "our tests": "We compared about 680 of our results with about 3 defects for each 100 sites, in PBEsol, with the dilute limit by another method and program, which they needn't match exactly. In hosts with ample carriers, about 530 defects with no spin gave a median of 0.99 times that limit, with four fifths between 0.78 and 1.22 times, and all between 0.3 and 2.5. Another 70 weak scatterers, whose limit is under 5 µΩ·cm, gave 0.8 to 2.3 times, and 34 that were run with spin 0.2 to 1.9. In semimetals and other hosts with few carriers, 46 gave 0.1 to 3.3 times. That leaves out the cases that we call unresolved and ten whose guests lay in another place, and no larger amount was compared. The functionals share these errors, so their spread is no bound on them.", "lab check": "This method narrowly passed its lab check on crystals. r²SCAN (or PBEsol, for three with moments) was off by a factor of 1.32 on average, where our limit for passing is 1.35, against the measured residual resistivities of 21 crystals with 2 to 26% of vacancies or solutes. It gave 0.6 to 1.3 times the measured value, but 3.5 times for one nitride whose perfect crystal is unstable. It put in the right order all ten pairs that differ only in amount, and whose measured values differ by over 20%. None had interstitials or exchanged atoms, and none was of NiAl, TiN, Ru, Mo, Rh or Ir.", "doubts": ["Some of these results are doubtful; see the notes after them."], "results": {"r²SCAN": {"the residual resistivity, in µΩ·cm": 31.8, "the same from each cell alone, µΩ·cm": [34.3, 32.9, 28.2], "the same from η of 0.2 to 0.6 eV, µΩ·cm": 33.0, "states at the Fermi level, per eV and atom": 0.28, "the perfect crystal's states there": 0.29}, "PBEsol": {"the residual resistivity, in µΩ·cm": 31.1, "the same from each cell alone, µΩ·cm": [33.4, 31.9, 27.9], "the same from η of 0.2 to 0.6 eV, µΩ·cm": 32.2, "states at the Fermi level, per eV and atom": 0.3, "the perfect crystal's states there": 0.31}, "LDA": {"the residual resistivity, in µΩ·cm": 30.9, "the same from each cell alone, µΩ·cm": [33.5, 31.6, 27.7], "the same from η of 0.2 to 0.6 eV, µΩ·cm": 32.1, "states at the Fermi level, per eV and atom": 0.29, "the perfect crystal's states there": 0.31}}, "the methods' range, as % of their mean": 3, "the resistivity over the number of defects for each 100 of all the sites, µΩ·cm": {"r²SCAN": 5.5, "PBEsol": 5.4, "LDA": 5.4}, "each element's rough share of the states at the Fermi level within the atoms' spheres, in r²SCAN, %": {"Cu": 99, "Ar": 1}, "the relaxed cells, in PBEsol": {"density, g/cm³": 8.23, "the perfect crystal's density, g/cm³": 9.37, "swelling over the perfect crystal with as many sites, % by volume (unsure by 0.5 points or more)": 11.4, "the largest principal strain of any cell against the perfect crystal, at equal volumes, % (unsure by up to 2 points)": 12.1, "rms move of the atoms from their sites, Å": 1.14, "shortest and typical distance from an atom of the first element to the nearest of the second, Å": {"Ar–Ar": [2.7, 2.85], "Ar–Cu": [2.39, 2.53], "Cu–Cu": [2.28, 2.44]}}, "the first cell": {"vectors, Å": [[3.421, -8.486, 9.539], [2.89, -7.662, -12.105], [12.423, 5.922, 0.649]], "atoms, Å": [["Ar", 13.95, -9.82, 0.75], ["Ar", 6.12, -7.91, -6.48], ["Ar", 9.49, -11.2, -0.08], ["Ar", 14.93, -7.29, -0.29], ["Ar", 8.07, -2.44, -7.6], ["Ar", 6.45, -5.06, -7.74], ["Ar", 8.66, -8.0, -5.33], ["Ar", 14.39, -2.07, -2.44], ["Ar", 13.99, -0.08, -0.55], ["Ar", 6.89, -1.48, -1.77], ["Ar", 8.56, -7.13, -8.1], ["Ar", 6.76, -2.25, 4.74], ["Cu", 11.85, 4.08, 1.85], ["Cu", 14.73, -5.26, -8.33], ["Cu", 14.67, -6.96, -6.43], ["Cu", 10.02, -2.89, 7.49], ["Cu", 14.6, -8.68, -4.54], ["Cu", 16.28, -6.81, -4.5], ["Cu", 14.61, -10.43, -2.72], ["Cu", 16.27, -8.57, -2.7], ["Cu", 9.51, -5.59, -10.57], ["Cu", 11.23, -3.75, -10.5], ["Cu", 16.37, -10.34, -0.86], ["Cu", 4.41, -1.61, 3.07], ["Cu", 11.33, -7.05, -6.62], ["Cu", 11.27, -5.43, -8.55], ["Cu", 12.9, -3.53, -8.52], ["Cu", 9.2, -10.8, -4.7], ["Cu", 11.17, -8.86, -4.7], ["Cu", 12.77, -6.96, -4.69], ["Cu", 12.91, -5.21, -6.59], ["Cu", 14.55, -3.38, -6.55], ["Cu", 7.43, -12.53, -4.92], ["Cu", 10.97, -10.59, -2.98], ["Cu", 12.75, -8.68, -2.81], ["Cu", 14.4, -6.76, -2.89], ["Cu", 3.76, -9.2, -5.29], ["Cu", 7.4, -14.28, -3.14], ["Cu", 9.19, -12.47, -3.0], ["Cu", 10.01, -4.67, 9.23], ["Cu", 12.6, -10.58, -1.24], ["Cu", 16.13, -4.95, -2.73], ["Cu", 9.44, -3.95, -8.9], ["Cu", 16.45, -8.41, 1.19], ["Cu", 5.49, -12.36, 0.42], ["Cu", 3.91, -7.59, -10.93], ["Cu", 5.67, -5.73, -10.87], ["Cu", 11.09, -12.55, -1.28], ["Cu", 3.95, -9.36, -8.95], ["Cu", 5.49, -7.5, -9.2], ["Cu", 9.52, -5.26, -6.73], ["Cu", 11.12, -3.53, -6.79], ["Cu", 12.77, -1.62, -6.67], ["Cu", 14.51, 0.36, -6.57], ["Cu", 16.38, -5.08, -6.39], ["Cu", 7.27, -10.97, -6.81], ["Cu", 10.98, -5.23, -4.86], ["Cu", 12.65, -3.32, -4.87], ["Cu", 14.48, -1.41, -4.89], ["Cu", 5.56, -10.91, -5.05], ["Cu", 9.1, -9.04, -2.86], ["Cu", 10.78, -6.99, -3.1], ["Cu", 12.58, -5.04, -3.03], ["Cu", 14.48, -5.06, -4.68], ["Cu", 5.51, -12.61, -3.22], ["Cu", 7.3, -10.77, -3.14], ["Cu", 10.84, -8.62, -1.21], ["Cu", 12.41, -6.71, -1.25], ["Cu", 14.2, -4.82, -1.16], ["Cu", 5.5, -9.14, -3.32], ["Cu", 17.94, -8.41, -0.8], ["Cu", 7.2, -12.52, -1.38], ["Cu", 12.2, -8.15, 0.76], ["Cu", 15.97, -4.75, 0.87], ["Cu", 14.24, -8.14, 2.73], ["Cu", 16.0, -6.43, 2.73], ["Cu", 14.58, -1.73, -8.5], ["Cu", 3.74, -5.72, -9.12], ["Cu", 3.72, -7.4, -7.26], ["Cu", 7.43, -5.2, -5.17], ["Cu", 9.16, -3.49, -5.11], ["Cu", 10.74, -1.59, -5.26], ["Cu", 12.53, 0.29, -5.02], ["Cu", 7.09, -7.08, -3.26], ["Cu", 8.95, -5.26, -3.3], ["Cu", 10.7, -3.36, -3.24], ["Cu", 12.14, -1.42, -3.32], ["Cu", 5.44, -10.79, -1.46], ["Cu", 7.14, -8.85, -1.45], ["Cu", 8.84, -6.97, -1.47], ["Cu", 10.57, -5.1, -1.42], ["Cu", 12.23, -3.27, -1.28], ["Cu", 3.69, -9.11, -1.59], ["Cu", 7.03, -10.44, 0.48], ["Cu", 8.76, -8.49, 0.49], ["Cu", 10.44, -6.65, 0.48], ["Cu", 12.3, -4.94, 0.53], ["Cu", 14.05, -3.11, 0.61], ["Cu", 7.07, -12.14, 2.33], ["Cu", 8.64, -10.13, 2.45], ["Cu", 10.38, -8.27, 2.42], ["Cu", 12.23, -6.51, 2.46], ["Cu", 14.03, -4.79, 2.42], ["Cu", 15.72, -2.87, 2.51], ["Cu", 12.21, -8.3, 4.15], ["Cu", 13.96, -6.37, 4.29], ["Cu", 15.7, -4.55, 4.34], ["Cu", 3.68, -5.37, -5.41], ["Cu", 5.35, -3.45, -5.37], ["Cu", 7.02, -1.59, -5.27], ["Cu", 4.37, -7.19, -4.04], ["Cu", 5.52, -5.18, -3.67], ["Cu", 7.18, -3.42, -3.6], ["Cu", 8.92, -1.57, -3.61], ["Cu", 10.46, 0.33, -3.58], ["Cu", 12.21, 2.19, -3.42], ["Cu", 5.28, -7.15, -1.69], ["Cu", 7.01, -5.16, -1.67], ["Cu", 8.8, -3.39, -1.6], ["Cu", 10.43, -1.5, -1.55], ["Cu", 11.92, 0.48, -1.71], ["Cu", 5.28, -8.79, 0.24], ["Cu", 6.92, -6.87, 0.22], ["Cu", 8.63, -5.03, 0.28], ["Cu", 10.38, -3.25, 0.33], ["Cu", 12.04, -1.45, 0.39], ["Cu", 5.18, -10.47, 2.11], ["Cu", 6.86, -8.52, 2.14], ["Cu", 8.55, -6.64, 2.18], ["Cu", 10.32, -4.85, 2.22], ["Cu", 12.14, -3.08, 2.22], ["Cu", 13.83, -1.21, 2.27], ["Cu", 6.79, -10.29, 3.98], ["Cu", 8.54, -8.33, 4.06], ["Cu", 10.29, -6.47, 4.08], ["Cu", 12.06, -4.68, 4.11], ["Cu", 13.8, -2.88, 4.13], ["Cu", 12.04, -6.41, 5.9], ["Cu", 13.76, -4.55, 5.96], ["Cu", 15.47, -2.68, 6.02], ["Cu", 1.76, -3.75, -5.53], ["Cu", 3.46, -3.56, -3.75], ["Cu", 5.06, -1.64, -3.76], ["Cu", 10.32, -8.18, 5.8], ["Cu", 3.71, -5.36, -2.15], ["Cu", 5.11, -3.46, -1.87], ["Cu", 8.74, 0.37, -1.81], ["Cu", 10.31, 2.25, -1.77], ["Cu", 15.44, -4.44, 7.83], ["Cu", 3.49, -7.17, 0.04], ["Cu", 5.05, -5.22, -0.04], ["Cu", 6.79, -3.41, 0.13], ["Cu", 8.65, -1.47, 0.22], ["Cu", 10.31, 0.39, 0.14], ["Cu", 11.99, 2.26, 0.1], ["Cu", 5.03, -6.85, 1.92], ["Cu", 6.72, -4.98, 2.01], ["Cu", 8.47, -3.15, 2.02], ["Cu", 10.31, -1.34, 2.04], ["Cu", 12.0, 0.52, 2.01], ["Cu", 4.96, -8.56, 3.75], ["Cu", 6.66, -6.67, 3.84], ["Cu", 8.41, -4.83, 3.9], ["Cu", 10.19, -3.02, 3.91], ["Cu", 11.95, -1.19, 3.93], ["Cu", 13.62, 0.68, 3.94], ["Cu", 4.93, -10.31, 5.56], ["Cu", 6.61, -8.43, 5.64], ["Cu", 8.37, -6.52, 5.73], ["Cu", 10.11, -4.67, 5.77], ["Cu", 11.88, -2.86, 5.8], ["Cu", 13.59, -1.02, 5.85], ["Cu", 10.13, -6.47, 7.56], ["Cu", 11.86, -4.6, 7.62], ["Cu", 13.58, -2.74, 7.68], ["Cu", 1.47, -3.55, -2.26], ["Cu", 3.21, -1.74, -2.09], ["Cu", 4.83, 0.22, -2.06], ["Cu", 3.14, -3.54, -0.32], ["Cu", 4.79, -1.64, -0.11], ["Cu", 6.69, 0.36, -0.05], ["Cu", 8.48, 2.11, -0.11], ["Cu", 10.15, 4.01, -0.03], ["Cu", 3.1, -5.25, 1.61], ["Cu", 4.8, -3.42, 1.62], ["Cu", 6.6, -1.46, 1.66], ["Cu", 8.42, 0.41, 1.78], ["Cu", 10.18, 2.24, 1.83], ["Cu", 3.07, -6.9, 3.52], ["Cu", 4.78, -5.01, 3.58], ["Cu", 8.55, -1.16, 3.61], ["Cu", 10.19, 0.58, 3.73], ["Cu", 4.72, -6.72, 5.45], ["Cu", 6.44, -4.91, 5.56], ["Cu", 10.07, -1.19, 5.64], ["Cu", 4.7, -8.46, 7.26], ["Cu", 6.41, -6.58, 7.35], ["Cu", 8.22, -4.7, 7.39], ["Cu", 1.25, -1.81, -0.51], ["Cu", 2.95, 0.09, -0.44], ["Cu", 8.18, -6.54, 9.15], ["Cu", 13.66, 2.34, 2.0], ["Cu", 2.81, -1.71, 1.34], ["Cu", 4.64, 0.26, 1.39], ["Cu", 2.86, -3.42, 3.31], ["Cu", 2.81, -5.09, 5.25], ["Cu", 2.83, -6.75, 7.1], ["Cu", 15.25, -2.6, 9.54]]}, "notes_on_the_results": {"doubts": ["In the relaxation up to 67% of a cell's atoms on sites moved by over 0.6 Å, so the lattice has partly rebuilt itself, and the name says only how it began.", "A cell changed its shape by 12%, which a film's surroundings might not allow."]}, "run_times": ["relaxations with the learned potential PET-MAD, and not DFT, 4 runs (208 atoms): 42 to 365 s each on 4 vCPUs (AMD EPYC).", "PBEsol relaxation, in VASP, 6 runs (208 atoms): 903 to 9,444 s each on 32 vCPUs (AMD EPYC, Intel Xeon).", "r²SCAN single point with optical matrix elements, in VASP, 6 runs (208 atoms): 2,275 to 6,283 s each on 32 vCPUs (AMD EPYC, Intel Xeon).", "PBEsol single point with optical matrix elements, in VASP, 6 runs (208 atoms): 2,152 to 4,147 s each on 32 vCPUs (AMD EPYC, Intel Xeon).", "LDA single point with optical matrix elements, in VASP, 6 runs (208 atoms): 2,284 to 5,516 s each on 32 vCPUs (AMD EPYC, Intel Xeon)."]}